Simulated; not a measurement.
{"material": "amorphous SiO₂/largely crystalline HfO₂ with an oxide layer of 50% Ca and 50% Mg, at 10.9×10¹⁴ cations/cm²", "family": "thinner and thicker dipole layers between amorphous silica and largely crystalline hafnia", "design": {"dopant": "Ca", "codopant": "Mg", "share": 50, "cations": 12}, "added_cations_1e14_per_cm2": {"Ca": 5.44, "Mg": 5.44}, "method": "Learned potentials made this structure. NEP89 quenched the two films, and PET-MAD relaxed them, and then, with every mass set to 25 u, melted the middle of the stack at 5000 K, held it at 3200 K for 4.5 ps, cooled it to 1400 K in 9 ps and then to 100 K, and relaxed it. r²SCAN at 500 eV (PAW, Γ point, dipole correction) then relaxed it for up to 12 steps, towards 0.12 eV/Å. Atoms tagged 0 stayed where the potentials put them, and those tagged 2 moved as one body. The undoped stacks' and crystalline oxides' values were calculated beforehand in the DFT code, with the same PAW files. A threshold shift is the vacuum step of a blank, which is the same stack with a layer of HfO₂, less this stack's. The blank's layer has as many cations as this one. What HSE06 adds to the blank is taken from a blank with eight. No cell was tested for whether bonds still join the silica to the hafnia.", "check_against_measurements": "At this dose the method failed its check. With La, Al and Y, mean shifts from the blank were 0.37 V off, where predicting no shift gives 0.29, though the three came out in the measured order. From the stack with no layer, which wasn't the check's zero, they were 0.20 V off. The measured values were interpolated or scaled from other doses, and the other elements and quantities are unchecked at this one. No measured shift was compared for Ca. Measured with Mg alone, in other stacks: −0.2 V (Ritzenthaler et al., ICICDT 2015) and −0.5 V (Sato et al., VLSI Symposium 2008), both at unknown doses.", "limits": "There is no silicon channel, gate metal or fixed charge, and the layer was put at the interface by hand. The potentials have no explicit long-range electrostatics. PET-MAD's energies favour large dipoles more than r²SCAN's do, so it probably exaggerates differences between layers. The slab's free faces can set its gap. The melt's height is fixed by an assumed volume for each oxide, which the added thickness mostly repeats.", "note": "This is one small glass. Its step scatters from glass to glass by 0.6 to 1.2 V, depending on the layer, so only the mean of many is a prediction. A state's shares are as the DFT code divides it among the atoms, and another division would give other shares.", "zero_of_the_shifts": "The blank only adds HfO₂ to HfO₂, which should shift nothing, yet its vacuum step lies 0.41 ± 0.05 V from that of the stack with no layer, for an unknown cause. So the zero of these shifts is unsure by about that much, and those from the blank were mostly more negative than the measured ones.", "threshold_shift_of_all_cells_V": {"mean": -1.0, "standard_error": 0.08, "cells": 127, "mean_from_the_stack_with_no_layer": -0.579}, "r2SCAN": {"vacuum_step_hafnia_less_silica_eV": -1.073, "slab_gap_eV": 3.856, "highest_filled_state_shares": {"Si": 0.04, "O": 0.94, "Hf": 0.0, "Ca": 0.0, "Mg": 0.01}, "lowest_empty_state_shares": {"Si": 0.0, "O": 0.39, "Hf": 0.61, "Ca": 0.0, "Mg": 0.0}, "threshold_shift_V": -0.356, "largest_force_left_eV_per_angstrom": 0.089, "dopants": {"Ca": {"effective_coordination_number": 5.29, "oxygen_bond_angstrom": 2.356, "share_of_its_oxygens_on_Si": 0.74, "share_of_its_oxygens_on_Hf": 0.39}, "Mg": {"effective_coordination_number": 4.23, "oxygen_bond_angstrom": 2.028, "share_of_its_oxygens_on_Si": 0.33, "share_of_its_oxygens_on_Hf": 0.71}}, "Si_O_Si_bridges": 39, "oxygens_on_one_Si": 18, "O_O_bonds": 0}, "structure_from_the_learned_potentials": {"cell_angstrom": [10.5, 10.5, 29.0], "elements": "Si Si O O O Si O Si Si O O Si O O Si O O O O O O Si O O Si Si Si Si O O O Si O O O O Si O Si O O O O O Si O O O Si O O Si O Si O O Si O O O Si O Si O O O O O Si O Si O O O O Hf O Hf O Hf O O Hf O Hf Hf O O Hf O O O Hf O Hf O Hf O O O Hf O Hf O Hf Hf O Hf O O O O O O O O O O O O Hf O O O O Hf Hf O O Hf O O O Hf Hf Hf O Hf O O Hf O O O O O Ca O Mg Mg O O Ca O Mg Mg O Ca O O Ca O Ca Ca O Mg O Mg", "tags": "011011000100011110110110101111011001110111111100100100111010000011000100212111112222122221121212211111221112212111212121221212121222212221112211111111111111111111111111", "positions_angstrom": [[5.265, 9.789, 6.095], [7.484, 5.809, 9.125], [2.001, 6.207, 13.581], [4.364, 3.748, 6.5], [8.606, 5.398, 10.235], [7.828, 5.029, 16.568], [2.082, 4.79, 7.151], [4.171, 7.804, 8.109], [0.012, 1.104, 6.822], [6.235, 9.416, 10.656], [4.382, 6.175, 7.828], [0.307, 8.926, 5.831], [2.952, 1.602, 7.305], [10.062, 2.968, 14.062], [10.42, 7.795, 10.738], [8.216, 3.31, 12.231], [9.495, 7.66, 12.057], [5.263, 8.869, 7.473], [0.009, 4.154, 11.511], [0.796, 9.128, 10.957], [6.665, 4.502, 8.621], [5.569, 7.933, 10.626], [1.76, 2.936, 9.046], [0.81, 10.486, 5.934], [0.981, 9.908, 12.411], [8.231, 9.89, 6.068], [1.521, 7.564, 14.271], [9.194, 7.069, 13.582], [2.445, 7.83, 15.599], [1.916, 0.696, 12.301], [0.596, 0.721, 8.32], [6.991, 2.274, 12.187], [9.19, 5.448, 13.442], [3.448, 6.298, 5.46], [4.139, 8.991, 5.169], [10.048, 10.354, 12.968], [3.385, 0.954, 12.916], [6.473, 2.367, 10.623], [2.056, 1.378, 8.638], [4.655, 2.896, 15.492], [9.312, 8.324, 9.645], [1.766, 8.831, 13.303], [6.542, 6.901, 9.837], [5.958, 2.774, 13.325], [10.17, 4.995, 10.164], [4.6, 0.62, 11.957], [1.498, 8.148, 5.04], [10.365, 4.466, 8.627], [9.551, 3.943, 12.881], [6.758, 9.815, 5.409], [2.825, 8.132, 7.25], [5.73, 3.509, 9.607], [8.307, 6.558, 7.92], [2.994, 7.885, 5.643], [4.177, 7.992, 9.706], [3.0, 0.55, 9.591], [4.578, 3.332, 13.933], [8.932, 0.849, 6.459], [0.59, 6.398, 10.292], [9.318, 9.075, 5.142], [3.603, 5.219, 6.72], [0.397, 2.699, 6.712], [4.455, 2.186, 7.107], [5.073, 0.924, 6.27], [4.665, 4.313, 10.437], [4.425, 4.905, 13.758], [5.297, 2.321, 8.506], [10.45, 8.149, 7.249], [1.056, 3.74, 7.82], [5.137, 7.45, 12.095], [9.045, 8.014, 8.079], [8.076, 9.159, 7.501], [2.112, 5.709, 23.9], [8.248, 10.33, 15.804], [9.108, 5.709, 23.897], [9.031, 0.347, 17.667], [5.465, 8.5, 15.267], [3.983, 7.957, 19.763], [0.734, 6.383, 18.875], [7.334, 2.776, 19.642], [9.101, 2.9, 23.956], [2.107, 0.459, 23.906], [0.359, 1.751, 23.534], [0.363, 0.497, 21.951], [9.608, 5.201, 18.742], [9.115, 9.588, 22.437], [9.113, 0.46, 23.908], [0.358, 3.223, 22.148], [3.86, 6.999, 23.533], [3.796, 3.583, 18.345], [5.857, 6.921, 19.464], [5.61, 8.149, 23.96], [7.373, 8.21, 19.863], [5.606, 0.458, 23.893], [3.807, 9.419, 15.929], [7.368, 0.492, 21.95], [2.111, 4.336, 22.429], [9.03, 4.019, 20.321], [9.078, 9.274, 20.404], [3.463, 6.224, 18.992], [5.19, 5.255, 18.469], [7.337, 9.339, 18.192], [9.106, 4.334, 22.431], [7.346, 5.745, 21.951], [0.172, 8.19, 19.704], [3.788, 2.437, 20.057], [4.035, 9.018, 18.082], [5.603, 4.339, 22.433], [2.112, 2.901, 23.957], [8.866, 6.964, 19.422], [2.11, 8.151, 23.959], [7.565, 6.606, 16.488], [1.874, 1.343, 19.841], [2.176, 3.818, 20.452], [7.365, 8.469, 22.148], [2.371, 0.369, 16.585], [5.605, 5.707, 23.911], [0.133, 9.569, 18.273], [3.848, 0.49, 21.945], [7.206, 4.137, 15.431], [5.611, 9.58, 22.43], [5.603, 2.899, 23.957], [2.114, 8.868, 20.155], [3.861, 8.466, 22.14], [7.176, 1.58, 17.928], [3.855, 1.75, 23.527], [3.337, 2.113, 16.779], [3.857, 3.213, 22.132], [5.764, 1.559, 20.033], [7.359, 6.998, 23.535], [0.363, 8.469, 22.138], [0.365, 5.746, 21.946], [7.353, 3.219, 22.138], [0.346, 2.472, 20.115], [0.363, 7.003, 23.529], [2.112, 9.587, 22.431], [3.864, 5.742, 21.949], [5.658, 0.169, 18.48], [5.14, 0.481, 16.54], [3.83, 1.07, 18.58], [7.356, 1.753, 23.529], [9.115, 8.149, 23.96], [5.618, 4.014, 20.235], [9.153, 1.566, 19.466], [7.412, 0.802, 12.693], [7.804, 7.76, 13.977], [6.062, 6.251, 14.637], [7.368, 4.489, 18.174], [9.585, 0.889, 14.578], [4.847, 0.5, 10.098], [4.937, 5.647, 16.622], [10.402, 7.517, 14.581], [3.52, 5.703, 11.839], [9.456, 4.814, 16.748], [7.4, 8.517, 15.923], [2.09, 4.864, 18.811], [2.025, 3.516, 16.262], [3.005, 5.433, 15.538], [3.32, 2.545, 13.288], [0.468, 3.689, 18.556], [8.434, 9.865, 11.377], [5.572, 9.338, 20.28], [5.692, 9.511, 13.176], [6.74, 1.898, 15.633], [9.935, 1.584, 16.483], [0.113, 3.331, 16.015], [3.76, 0.012, 14.202], [2.108, 10.337, 18.518]]}, "structure_after_r2SCAN": {"cell_angstrom": [10.5, 10.5, 29.0], "elements": "Si Si O O O Si O Si Si O O Si O O Si O O O O O O Si O O Si Si Si Si O O O Si O O O O Si O Si O O O O O Si O O O Si O O Si O Si O O Si O O O Si O Si O O O O O Si O Si O O O O Hf O Hf O Hf O O Hf O Hf Hf O O Hf O O O Hf O Hf O Hf O O O Hf O Hf O Hf Hf O Hf O O O O O O O O O O O O Hf O O O O Hf Hf O O Hf O O O Hf Hf Hf O Hf O O Hf O O O O O Ca O Mg Mg O O Ca O Mg Mg O Ca O O Ca O Ca Ca O Mg O Mg", "tags": "011011000100011110110110101111011001110111111100100100111010000011000100212111112222122221121212211111221112212111212121221212121222212221112211111111111111111111111111", "positions_angstrom": [[5.265, 9.789, 6.095], [7.479, 5.818, 9.121], [2.034, 6.46, 13.402], [4.364, 3.748, 6.5], [8.614, 5.446, 10.226], [7.728, 5.332, 16.378], [2.082, 4.79, 7.151], [4.171, 7.804, 8.109], [0.012, 1.104, 6.822], [6.216, 9.473, 10.588], [4.382, 6.175, 7.828], [0.307, 8.926, 5.831], [2.952, 1.602, 7.305], [10.078, 3.147, 14.045], [10.503, 7.89, 10.667], [8.256, 3.406, 12.208], [9.632, 7.737, 12.008], [5.263, 8.869, 7.473], [0.041, 4.294, 11.512], [0.862, 9.232, 10.881], [6.665, 4.502, 8.621], [5.585, 7.979, 10.599], [1.763, 2.934, 9.043], [0.81, 10.486, 5.934], [1.005, 10.098, 12.297], [8.231, 9.89, 6.068], [1.553, 7.779, 14.17], [9.243, 7.223, 13.53], [2.49, 8.023, 15.486], [1.903, 0.908, 12.12], [0.596, 0.721, 8.32], [7.033, 2.374, 12.113], [9.173, 5.602, 13.411], [3.448, 6.298, 5.46], [4.139, 8.991, 5.169], [10.077, 10.532, 12.881], [3.367, 1.199, 12.737], [6.551, 2.479, 10.557], [2.056, 1.378, 8.638], [4.59, 3.176, 15.31], [9.324, 8.368, 9.63], [1.788, 9.088, 13.261], [6.54, 6.926, 9.818], [5.963, 2.894, 13.209], [10.185, 5.074, 10.135], [4.596, 0.846, 11.799], [1.498, 8.148, 5.04], [10.365, 4.466, 8.627], [9.558, 4.099, 12.86], [6.758, 9.815, 5.409], [2.825, 8.132, 7.25], [5.717, 3.539, 9.585], [8.307, 6.558, 7.92], [2.994, 7.885, 5.643], [4.166, 7.974, 9.709], [3.005, 0.503, 9.54], [4.591, 3.546, 13.736], [8.932, 0.849, 6.459], [0.622, 6.474, 10.186], [9.318, 9.075, 5.142], [3.603, 5.219, 6.72], [0.397, 2.699, 6.712], [4.455, 2.186, 7.107], [5.073, 0.924, 6.27], [4.619, 4.341, 10.364], [4.473, 5.116, 13.532], [5.297, 2.321, 8.506], [10.45, 8.149, 7.249], [1.056, 3.74, 7.82], [5.173, 7.541, 12.082], [9.045, 8.014, 8.079], [8.076, 9.159, 7.501], [2.012, 6.177, 23.692], [8.231, 10.654, 15.681], [9.008, 6.177, 23.688], [8.958, 0.663, 17.584], [5.456, 8.818, 15.099], [3.907, 8.319, 19.592], [0.649, 6.78, 18.667], [7.256, 3.168, 19.454], [9.001, 3.368, 23.748], [2.007, 0.927, 23.698], [0.259, 2.219, 23.326], [0.263, 0.965, 21.742], [9.526, 5.614, 18.521], [9.014, 10.056, 22.228], [9.013, 0.928, 23.7], [0.258, 3.691, 21.94], [3.76, 7.467, 23.324], [3.734, 3.931, 18.143], [5.769, 7.309, 19.275], [5.509, 8.617, 23.751], [7.291, 8.571, 19.713], [5.505, 0.926, 23.684], [3.777, 9.694, 15.787], [7.268, 0.96, 21.742], [2.011, 4.804, 22.221], [8.955, 4.454, 20.115], [8.982, 9.693, 20.194], [3.384, 6.598, 18.806], [5.109, 5.634, 18.284], [7.252, 9.678, 18.026], [9.005, 4.802, 22.222], [7.246, 6.213, 21.742], [0.09, 8.556, 19.55], [3.703, 2.833, 19.869], [3.978, 9.35, 17.91], [5.503, 4.807, 22.225], [2.012, 3.369, 23.749], [8.791, 7.34, 19.292], [2.01, 8.619, 23.75], [7.507, 6.918, 16.304], [1.768, 1.757, 19.612], [2.077, 4.242, 20.246], [7.264, 8.937, 21.939], [2.339, 0.646, 16.416], [5.505, 6.175, 23.703], [0.068, 9.894, 18.104], [3.748, 0.958, 21.737], [7.121, 4.423, 15.249], [5.51, 10.048, 22.221], [5.502, 3.367, 23.749], [2.034, 9.257, 19.97], [3.761, 8.934, 21.931], [7.112, 1.929, 17.774], [3.755, 2.218, 23.318], [3.291, 2.396, 16.611], [3.757, 3.681, 21.924], [5.677, 1.977, 19.853], [7.259, 7.466, 23.326], [0.263, 8.937, 21.929], [0.264, 6.214, 21.737], [7.252, 3.687, 21.93], [0.266, 2.908, 19.921], [0.263, 7.471, 23.32], [2.011, 10.055, 22.223], [3.764, 6.21, 21.74], [5.592, 0.534, 18.331], [5.081, 0.793, 16.389], [3.754, 1.404, 18.442], [7.255, 2.221, 23.32], [9.015, 8.617, 23.752], [5.524, 4.436, 20.051], [9.072, 1.976, 19.319], [7.396, 0.894, 12.613], [7.871, 8.018, 13.809], [6.019, 6.58, 14.405], [7.26, 4.828, 17.979], [9.666, 1.112, 14.52], [4.868, 0.531, 9.973], [4.906, 5.971, 16.421], [10.448, 7.666, 14.534], [3.482, 5.838, 11.664], [9.356, 5.129, 16.551], [7.373, 8.837, 15.764], [2.01, 5.25, 18.581], [1.982, 3.783, 16.094], [3.042, 5.603, 15.312], [3.319, 2.8, 13.066], [0.38, 4.087, 18.325], [8.423, 9.818, 11.481], [5.488, 9.735, 20.096], [5.623, 9.755, 13.035], [6.714, 2.163, 15.48], [9.96, 1.843, 16.45], [0.062, 3.613, 16.0], [3.721, 0.299, 14.054], [2.027, 10.685, 18.354]]}, "run_times": ["melt and quench of 2 cells with the learned potential PET-MAD, 64 runs (168 atoms): 3,122 to 6,261 s each on 4 vCPUs (AMD EPYC, Intel Xeon).", "r²SCAN relaxation, 127 runs (168 atoms): 114 to 1,164 s each on 16 vCPUs (AMD EPYC, Intel Xeon).", "HSE06 single point, 4 runs (168 atoms): 612 to 856 s each on 16 vCPUs (AMD EPYC, Intel Xeon)."]}